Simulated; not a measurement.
{"formula": "SnGe2I6", "space_group": "C2/m", "property": "electric field gradients and quadrupole couplings", "method": {"name": "r²SCAN+rVV10", "program": "dft", "known_error": "In our tests on 74 crystals, 83 quadrupole couplings of various elements lay typically 10% from the measured ones, and within 25% four times in five, though small ones can be far off."}, "notes": ["The gradients are for atoms at rest. Vzz is the tensor's principal value of largest size. A coupling is the size of eQVzz/h, for the isotope's tabulated quadrupole moment Q (Stone, IAEA, INDC(NDS)-0833, 2021). A site's number counts its element's sites in the structure's order.", "Spin–orbit coupling is left out, which can move the gradients at and beside Sn and I. In our tests it moved some heavy elements' by next to nothing, and Bi's in Bi₂Se₃ by over half.", "The remaining notes are on the crystal's structure and ground state.", "The gap of a halide in r²SCAN+rVV10 is typically 25 to 35% too narrow, by our tests.", "With spin–orbit coupling a gap in r²SCAN+rVV10 is usually too narrow, so it needn't be nearer the real one than the gap without."], "caution": "Some of these results are doubtful; see the notes after them.", "structure": {"cell": {"a": 18.625, "b": 4.294, "c": 8.67, "beta": 102.89}, "sites": [["Sn", "2a", 0, 0, 0], ["Ge", "4i", 0.3313, 0, 0.6627], ["I", "4i", 0.1744, 0, 0.0957], ["I", "4i", 0.1674, 0, 0.5811], ["I", "4i", 0.4988, 0, 0.7328]], "relaxed_in": "r²SCAN+rVV10", "starting_structure": "a calculated one from the Alexandria database"}, "values": {"sites": {"Sn": {"Vzz_1e21_V_per_m2": 1.32, "asymmetry": 0.15}, "Ge": {"Vzz_1e21_V_per_m2": -0.47, "asymmetry": 0.75, "isotope": "73Ge", "quadrupole_coupling_size_MHz": 2.21, "highest_NQR_line_MHz": 0.351}, "I1": {"Vzz_1e21_V_per_m2": -5.02, "asymmetry": 0.3, "Vzz_axis": "towards a neighbouring Sn", "isotope": "127I", "quadrupole_coupling_size_MHz": 83.5, "highest_NQR_line_MHz": 24.6}, "I2": {"Vzz_1e21_V_per_m2": 1.93, "asymmetry": 0.84, "Vzz_axis": "along a (towards a neighbouring Ge)", "isotope": "127I", "quadrupole_coupling_size_MHz": 32.1, "highest_NQR_line_MHz": 8.73}, "I3": {"Vzz_1e21_V_per_m2": -6.15, "asymmetry": 0.46, "Vzz_axis": "along b", "isotope": "127I", "quadrupole_coupling_size_MHz": 102, "highest_NQR_line_MHz": 29.6}}}, "ground_state": {"method": "r²SCAN+rVV10", "program": "dft", "energy_above_hull_meV_per_atom": 7, "magnetic_order": "none"}, "notes_on_the_results": {"notes": ["By Löwdin's projections, I1's p orbital along the axis of Vzz holds 1.74 electrons, and the two across it 1.71 each on average; I2's p orbital along the axis of Vzz holds 1.70 electrons, and the two across it 1.71 each on average; I3's p orbital along the axis of Vzz holds 1.75 electrons, and the two across it 1.72 each on average. These counts move charge from anions to cations, so they compare only between sites with like neighbours, and to about 0.03 electron. In our tests an imbalance of under 0.2 electron followed the gradient poorly.", "Where the asymmetry is near 1, Vzz's sign and axis say little."]}, "run_times": {"this_property": ["r²SCAN+rVV10 single point with electric field gradients (9 atoms, 135 k-points): 15 s on 16 vCPUs (Intel Xeon).", "r²SCAN+rVV10 single point (9 atoms, 135 k-points): 17 s on 16 vCPUs (Intel Xeon).", "Together these used 8.5 vCPU-minutes."]}}